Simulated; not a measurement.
{"material": "amorphous SiO₂/largely crystalline HfO₂ with an oxide layer of 50% Ce and 50% Mg", "family": "dipole layers between amorphous silica and largely crystalline hafnia", "design": {"dopant": "Ce", "codopant": "Mg", "share": 50}, "added_cations_1e14_per_cm2": {"Ce": 3.63, "Mg": 3.63}, "method": "Learned potentials made this structure. NEP89 quenched the two films, and PET-MAD relaxed them, and then, with every mass set to 25 u, melted the middle of the stack at 5000 K, held it at 3200 K for 4.5 ps, cooled it to 1400 K in 9 ps and then to 100 K, and relaxed it. r²SCAN at 500 eV (PAW, Γ point, dipole correction) then relaxed it for up to 12 steps, towards 0.12 eV/Å. Atoms tagged 0 stayed where the potentials put them, and those tagged 2 moved as one body. The undoped stacks' and crystalline oxides' values were calculated beforehand in the DFT code, with the same PAW files. A threshold shift is the vacuum step of a blank, which is the same stack with a layer of HfO₂, less this stack's.", "check_against_measurements": "This method missed its check: for six elements, differences between mean shifts were 0.32 V off, where 0.25 was allowed and predicting no change gives 0.44. That supports a large change's direction, and not its size. The other quantities are unchecked. No measured shift was compared for Ce.", "limits": "There is no silicon channel, gate metal or fixed charge, and the layer was put at the interface by hand. The potentials have no explicit long-range electrostatics. PET-MAD's energies favour large dipoles more than r²SCAN's do, so it probably exaggerates differences between layers. The slab's free faces can set its gap. The melt's height is fixed by an assumed volume for each oxide, which the added thickness mostly repeats.", "note": "This is one small glass. Its step scatters from glass to glass by 0.6 to 1.2 V, depending on the layer, so only the mean of many is a prediction. A state's shares are as the DFT code divides it among the atoms, and another division would give other shares.", "zero_of_the_shifts": "The blank only adds HfO₂ to HfO₂, which should shift nothing, yet its vacuum step lies 0.26 ± 0.05 V from that of the stack with no layer, for an unknown cause. So the zero of these shifts is unsure by about that much, and those from the blank were mostly more negative than the measured ones.", "threshold_shift_of_all_cells_V": {"mean": -0.422, "standard_error": 0.064, "cells": 125, "mean_from_the_stack_with_no_layer": -0.147}, "r2SCAN": {"vacuum_step_hafnia_less_silica_eV": -2.091, "slab_gap_eV": 1.263, "highest_filled_state_shares": {"O": 0.94, "Si": 0.04, "Hf": 0.0, "Ce": 0.01, "Mg": 0.02}, "lowest_empty_state_shares": {"O": 0.04, "Si": 0.0, "Hf": 0.0, "Ce": 0.95, "Mg": 0.0}, "threshold_shift_V": 0.795, "largest_force_left_eV_per_angstrom": 0.07, "dopants": {"Ce": {"effective_coordination_number": 4.81, "oxygen_bond_angstrom": 2.214, "share_of_its_oxygens_on_Si": 0.44, "share_of_its_oxygens_on_Hf": 0.38}, "Mg": {"effective_coordination_number": 4.47, "oxygen_bond_angstrom": 2.041, "share_of_its_oxygens_on_Si": 0.67, "share_of_its_oxygens_on_Hf": 0.13}}, "Si_O_Si_bridges": 42, "oxygens_on_one_Si": 12, "O_O_bonds": 0}, "structure_from_the_learned_potentials": {"cell_angstrom": [10.5, 10.5, 29.0], "elements": "O O Si O O O O Si O O O Si O O O Si O Si Si O O O O O O O Si O Si Si O O O Si O O Si O Si O Si O O O O Si O O Si O Si O O O O Si O O Si O O Si Si O O Si Si O Si Si O O O O Hf O O O O O O O O O Hf Hf O Hf Hf O O Hf O Hf O O O Hf O Hf Hf O O O O O O Hf Hf O O O Hf Hf O O Hf O Hf O O Hf O O O Hf O O O O Hf Hf O Hf O O O Hf O O O O Hf Hf O O O O Ce O Mg O Ce Ce O Mg O Mg O O O Ce O Mg", "tags": "10001001100001100100101100100110101011111001100111110011100001001111001122121112221222121112211211212121222122111212121122221221111222112111212111111111111111111111", "positions_angstrom": [[6.55, 9.06, 10.016], [10.329, 9.98, 5.54], [3.38, 1.358, 6.243], [6.757, 5.049, 8.437], [0.861, 9.278, 9.918], [6.169, 8.656, 5.74], [4.841, 9.188, 7.922], [5.728, 9.782, 14.696], [6.834, 9.352, 13.552], [3.032, 5.545, 5.315], [8.821, 7.913, 5.616], [7.364, 7.682, 6.283], [7.902, 3.769, 6.468], [8.788, 7.489, 10.13], [3.286, 1.788, 10.411], [0.332, 0.782, 6.358], [10.494, 8.426, 7.648], [4.306, 2.055, 9.186], [10.331, 9.633, 8.737], [9.469, 2.91, 8.464], [8.886, 3.61, 10.894], [4.723, 3.605, 9.064], [8.015, 4.128, 13.369], [5.502, 0.921, 9.33], [10.488, 4.592, 6.76], [1.016, 7.548, 5.349], [10.149, 3.509, 9.821], [3.54, 8.05, 5.977], [9.413, 3.357, 6.903], [5.789, 1.789, 13.226], [0.727, 2.697, 10.743], [0.295, 0.471, 7.962], [9.892, 2.257, 12.902], [10.304, 8.426, 6.018], [4.548, 5.81, 14.406], [1.853, 0.997, 5.922], [1.29, 9.034, 11.47], [10.27, 8.761, 12.146], [3.093, 1.108, 11.854], [9.896, 5.965, 14.358], [0.848, 2.811, 12.371], [9.912, 2.078, 6.036], [6.963, 6.157, 5.98], [6.12, 4.818, 10.944], [0.643, 4.708, 9.216], [3.625, 4.202, 6.081], [1.872, 6.428, 7.48], [2.272, 7.805, 11.759], [7.876, 8.507, 9.272], [4.169, 9.366, 10.481], [5.476, 4.995, 9.458], [2.266, 2.147, 12.808], [3.558, 1.579, 7.85], [3.666, 2.724, 5.391], [4.468, 6.2, 9.321], [5.215, 9.815, 9.365], [4.663, 0.87, 12.371], [4.324, 0.111, 5.776], [2.386, 6.914, 5.996], [5.187, 4.408, 6.448], [7.48, 7.823, 7.883], [9.387, 7.448, 11.631], [4.714, 9.126, 6.321], [2.556, 3.998, 7.304], [10.47, 6.253, 11.773], [0.568, 5.814, 13.213], [8.482, 2.951, 12.372], [2.059, 10.366, 11.969], [6.7, 4.818, 6.825], [1.29, 4.928, 7.716], [8.114, 7.2, 12.577], [8.788, 9.837, 9.121], [6.394, 5.816, 23.621], [1.144, 8.57, 21.86], [2.835, 3.485, 18.313], [1.136, 5.842, 21.669], [9.949, 4.171, 16.328], [2.592, 4.132, 16.287], [4.964, 7.221, 12.153], [4.648, 8.572, 21.849], [4.647, 0.597, 21.664], [6.395, 0.566, 23.616], [8.194, 9.718, 18.101], [2.892, 5.817, 23.615], [9.897, 9.69, 22.158], [8.143, 1.853, 23.253], [2.922, 7.287, 19.89], [8.143, 7.102, 23.251], [1.116, 0.902, 19.553], [1.114, 2.331, 18.039], [9.811, 7.227, 19.438], [4.644, 1.854, 23.247], [4.643, 3.32, 21.858], [4.629, 0.974, 19.539], [6.36, 4.756, 19.999], [9.894, 8.254, 23.685], [2.927, 4.762, 19.96], [8.163, 0.787, 19.507], [6.392, 8.257, 23.672], [4.696, 6.144, 19.458], [4.644, 7.107, 23.242], [6.41, 1.972, 19.715], [6.392, 3.007, 23.682], [8.188, 2.211, 17.976], [1.14, 3.318, 21.858], [9.891, 5.813, 23.621], [8.15, 8.567, 21.86], [10.057, 8.782, 18.156], [9.889, 4.436, 22.151], [9.891, 3.005, 23.678], [6.631, 7.251, 19.222], [9.886, 4.702, 20.041], [8.154, 6.001, 19.626], [2.891, 4.438, 22.151], [9.951, 9.942, 19.986], [2.898, 8.256, 23.672], [2.91, 8.753, 18.461], [9.898, 0.564, 23.63], [9.853, 3.434, 18.307], [2.87, 9.983, 20.046], [2.892, 3.006, 23.678], [2.897, 9.689, 22.147], [8.15, 0.591, 21.673], [4.645, 5.842, 21.665], [1.373, 7.442, 17.87], [1.142, 1.853, 23.25], [2.899, 0.565, 23.614], [2.879, 2.008, 19.807], [4.494, 10.12, 18.024], [6.324, 9.964, 19.92], [6.459, 3.453, 18.23], [6.394, 4.438, 22.152], [8.141, 3.313, 21.858], [1.141, 7.104, 23.249], [7.246, 6.301, 14.995], [1.082, 4.853, 18.198], [8.142, 5.841, 21.669], [1.181, 6.195, 19.628], [4.683, 4.855, 17.956], [1.203, 9.997, 18.01], [1.14, 0.595, 21.669], [9.638, 7.844, 16.428], [6.401, 9.689, 22.147], [6.175, 8.927, 18.092], [6.389, 9.158, 16.063], [5.778, 0.948, 14.651], [4.532, 7.614, 17.965], [1.03, 4.292, 12.985], [0.849, 5.744, 16.135], [4.588, 2.39, 17.929], [3.485, 7.39, 13.568], [1.765, 6.511, 14.089], [8.294, 7.943, 14.711], [6.237, 5.633, 12.832], [6.568, 3.722, 16.192], [5.36, 9.173, 12.152], [9.862, 1.948, 19.817], [3.751, 7.411, 10.553], [8.131, 4.797, 18.097], [4.359, 9.123, 14.157], [7.231, 1.854, 12.421], [4.588, 4.077, 15.502], [5.244, 3.281, 13.474], [8.265, 4.548, 15.305]]}, "structure_after_r2SCAN": {"cell_angstrom": [10.5, 10.5, 29.0], "elements": "O O Si O O O O Si O O O Si O O O Si O Si Si O O O O O O O Si O Si Si O O O Si O O Si O Si O Si O O O O Si O O Si O Si O O O O Si O O Si O O Si Si O O Si Si O Si Si O O O O Hf O O O O O O O O O Hf Hf O Hf Hf O O Hf O Hf O O O Hf O Hf Hf O O O O O O Hf Hf O O O Hf Hf O O Hf O Hf O O Hf O O O Hf O O O O Hf Hf O Hf O O O Hf O O O O Hf Hf O O O O Ce O Mg O Ce Ce O Mg O Mg O O O Ce O Mg", "tags": "10001001100001100100101100100110101011111001100111110011100001001111001122121112221222121112211211212121222122111212121122221221111222112111212111111111111111111111", "positions_angstrom": [[6.528, 9.084, 10.008], [10.329, 9.98, 5.54], [3.38, 1.358, 6.243], [6.757, 5.049, 8.437], [0.867, 9.29, 9.911], [6.169, 8.656, 5.74], [4.841, 9.188, 7.922], [5.599, 9.912, 14.718], [6.702, 9.479, 13.57], [3.032, 5.545, 5.315], [8.821, 7.913, 5.616], [7.364, 7.682, 6.283], [7.902, 3.769, 6.468], [8.738, 7.497, 10.154], [3.216, 1.842, 10.402], [0.332, 0.782, 6.358], [10.494, 8.426, 7.648], [4.277, 2.07, 9.192], [10.331, 9.633, 8.737], [9.469, 2.91, 8.464], [8.823, 3.679, 10.89], [4.723, 3.605, 9.064], [7.969, 4.244, 13.387], [5.475, 0.945, 9.36], [10.488, 4.592, 6.76], [1.016, 7.548, 5.349], [10.1, 3.558, 9.821], [3.54, 8.05, 5.977], [9.413, 3.357, 6.903], [5.673, 1.915, 13.241], [0.651, 2.764, 10.789], [0.295, 0.471, 7.962], [9.764, 2.299, 12.915], [10.304, 8.426, 6.018], [4.449, 5.912, 14.392], [1.853, 0.997, 5.922], [1.259, 9.071, 11.466], [10.236, 8.808, 12.136], [2.995, 1.191, 11.855], [9.794, 6.156, 14.432], [0.723, 2.873, 12.414], [9.912, 2.078, 6.036], [6.963, 6.157, 5.98], [6.086, 4.847, 10.967], [0.627, 4.727, 9.217], [3.625, 4.202, 6.081], [1.872, 6.428, 7.48], [2.238, 7.84, 11.758], [7.855, 8.521, 9.267], [4.136, 9.408, 10.468], [5.474, 4.999, 9.459], [2.152, 2.209, 12.824], [3.558, 1.579, 7.85], [3.666, 2.724, 5.391], [4.478, 6.216, 9.326], [5.195, 9.839, 9.355], [4.562, 0.987, 12.392], [4.324, 0.111, 5.776], [2.386, 6.914, 5.996], [5.187, 4.408, 6.448], [7.48, 7.823, 7.883], [9.319, 7.51, 11.658], [4.714, 9.126, 6.321], [2.556, 3.998, 7.304], [10.356, 6.278, 11.836], [0.446, 5.875, 13.284], [8.386, 3.053, 12.372], [2.009, 10.411, 11.98], [6.7, 4.818, 6.825], [1.29, 4.928, 7.716], [8.031, 7.35, 12.605], [8.79, 9.836, 9.136], [6.283, 6.314, 23.704], [1.033, 9.068, 21.944], [2.733, 3.942, 18.423], [1.025, 6.341, 21.753], [9.853, 4.512, 16.436], [2.485, 4.567, 16.395], [4.908, 7.316, 12.147], [4.537, 9.07, 21.932], [4.536, 1.095, 21.747], [6.284, 1.064, 23.7], [8.082, 10.164, 18.144], [2.781, 6.316, 23.698], [9.786, 10.188, 22.242], [8.031, 2.351, 23.337], [2.803, 7.767, 19.976], [8.032, 7.6, 23.334], [1.009, 1.347, 19.629], [1.014, 2.777, 18.142], [9.694, 7.683, 19.474], [4.533, 2.353, 23.331], [4.532, 3.819, 21.942], [4.521, 1.418, 19.603], [6.262, 5.23, 20.09], [9.783, 8.753, 23.769], [2.816, 5.249, 20.041], [8.052, 1.223, 19.584], [6.281, 8.756, 23.756], [4.596, 6.592, 19.533], [4.533, 7.605, 23.326], [6.286, 2.437, 19.792], [6.281, 3.506, 23.766], [8.084, 2.641, 18.084], [1.029, 3.816, 21.941], [9.78, 6.311, 23.704], [8.039, 9.065, 21.944], [9.935, 9.22, 18.188], [9.778, 4.935, 22.234], [9.78, 3.504, 23.762], [6.538, 7.705, 19.28], [9.771, 5.176, 20.132], [8.047, 6.449, 19.706], [2.78, 4.936, 22.234], [9.832, 10.395, 20.051], [2.786, 8.755, 23.755], [2.803, 9.198, 18.531], [9.786, 1.063, 23.713], [9.742, 3.866, 18.425], [2.771, 10.456, 20.11], [2.78, 3.505, 23.761], [2.786, 10.188, 22.23], [8.039, 1.09, 21.756], [4.534, 6.34, 21.749], [1.276, 7.873, 17.925], [1.031, 2.352, 23.333], [2.788, 1.064, 23.698], [2.783, 2.476, 19.895], [4.406, 10.556, 18.081], [6.222, 10.424, 19.991], [6.349, 3.899, 18.318], [6.283, 4.937, 22.236], [8.03, 3.812, 21.942], [1.03, 7.602, 23.333], [7.146, 6.486, 14.996], [0.96, 5.292, 18.301], [8.03, 6.34, 21.752], [1.072, 6.669, 19.702], [4.592, 5.276, 18.057], [1.081, 10.434, 18.092], [1.028, 1.093, 21.752], [9.523, 8.21, 16.48], [6.29, 10.188, 22.231], [6.076, 9.354, 18.151], [6.29, 9.359, 16.104], [5.667, 1.074, 14.666], [4.421, 8.047, 18.06], [0.862, 4.333, 13.104], [0.768, 6.092, 16.21], [4.465, 2.819, 17.977], [3.397, 7.482, 13.532], [1.668, 6.598, 14.105], [8.187, 8.144, 14.735], [6.179, 5.748, 12.827], [6.467, 4.032, 16.269], [5.315, 9.254, 12.126], [9.756, 2.398, 19.921], [3.713, 7.449, 10.508], [8.026, 5.231, 18.184], [4.24, 9.218, 14.211], [7.112, 1.984, 12.437], [4.477, 4.236, 15.538], [5.145, 3.407, 13.525], [8.198, 4.767, 15.318]]}, "run_times": ["melt and quench of 2 cells with the learned potential PET-MAD, 64 runs (164 atoms): 2,116 to 5,305 s each on 4 vCPUs (AMD EPYC, Intel Xeon).", "r²SCAN relaxation, 128 runs (164 atoms): 418 to 20,547 s each on 16 vCPUs (AMD EPYC, Intel Xeon).", "HSE06 single point, 4 runs (164 atoms): 503 to 865 s each on 16 vCPUs (AMD EPYC, Intel Xeon)."]}